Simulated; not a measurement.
{"formula": "CsVO3", "space_group": "Pbcm", "property": "relaxed structure and ground state", "method": {"name": "vdW-DF3-opt2", "program": "VASP 6.6.1", "in_general": "The crystal is relaxed with density functional theory in VASP, a plane-wave PAW code, using vdW-DF3-opt2, a nonlocal van der Waals functional, with spin. DFT starts from a learned potential's guess (PET-MAD or PET-OMat) where that lies near the starting structure, and from the starting structure too where the guess goes far. A few collinear magnetic orders are tried wherever a moment survives, and the relaxation keeps the starting symmetry unless such an order lowers it. All this is at 0 K, for perfectly ordered crystals, without zero-point energy, spin–orbit coupling or a Hubbard U. VASP gives the energies, forces and stresses, and our own optimiser moves the atoms and the cell, with the stress corrected for the finite cutoff."}, "values": {"volume_Å3_per_atom": 18.89, "density_g_per_cm3": 4.08, "formation_energy_eV_per_atom": -2.531, "band_gap_eV": 3.04, "least_direct_gap_eV": 3.06, "magnetic_order": "none"}, "structure": {"cell": {"a": 5.388, "b": 12.116, "c": 5.787}, "sites": [["Cs", "4d", 0.0789, 0.0985, 0.25], ["V", "4d", 0.4509, 0.8292, 0.25], ["O", "4c", 0.4539, 0.25, 0], ["O", "4d", 0.1465, 0.8465, 0.25], ["O", "4d", 0.4108, 0.4502, 0.25]], "relaxed_in": "vdW-DF3-opt2", "starting_structure": "a measured one from the Crystallography Open Database", "before_relaxation": {"space_group": "Pbcm", "cell": {"a": 5.393, "b": 12.249, "c": 5.786}, "sites": [["Cs", "4d", 0.0817, 0.099, 0.25], ["V", "4d", 0.4511, 0.8277, 0.25], ["O", "4c", 0.4545, 0.25, 0], ["O", "4d", 0.1512, 0.8459, 0.25], ["O", "4d", 0.4099, 0.4467, 0.25]]}}, "measured": ["Measured at an unlisted temperature: a = 5.393 Å, b = 12.249 Å and c = 5.786 Å (Hawthorne and Calvo, Journal of Solid State Chemistry 22, 157, 1977; COD 1527493). The relaxed volume is 1.2% smaller. In the measured cell, the relaxed fractional coordinates put every atom within 0.05 Å of its measured place."], "notes_on_the_results": {"notes": ["Relaxed CsVO₃: space group Pbcm, 20 atoms in the primitive cell, 18.89 Å³ per atom, 4.08 g/cm³", "Neighbours: Cs has 10 O at 3.07 to 3.45 Å [2 more O at 4.10 Å]. V has 4 O (1 at 1.64, 1 at 1.65 and 2 at 1.81 Å) [VO₄ tetrahedron, uneven bonds]. O1 has 2 V at 1.81 Å (147° apart) and 2 Cs at 3.09 Å. O2 has 1 V at 1.65 Å and 4 Cs (1 at 3.07, 2 at 3.21 and 1 at 3.24 Å). O3 has 1 V at 1.64 Å and 4 Cs (1 at 3.19, 1 at 3.28 and 2 at 3.45 Å). The shortest V–V distance is 3.47 Å, Cs–V 3.77 Å and Cs–Cs 3.85 Å.", "Formation energy: −2.531 eV per atom, from bcc Cs (space group Im-3m), bcc V (space group Im-3m) and O₂ molecules.", "Magnetism: no moments survive from a start with parallel spins.", "Band gap (vdW-DF3-opt2): 3.04 eV, indirect, from a point near k = (0.5, 0, 0.33) to the zone-boundary point k = (0.5, 0, 0). The least direct gap is 3.06 eV, at the zone-boundary point k = (0.5, 0, 0). Here k is in the reciprocal axes of the conventional cell."]}, "run_times": {"this_calculation": ["VASP, vdW-DF3-opt2 single point, 2 runs (20 atoms): 2.0 min (60 k-points) and 2.8 min (18 k-points, spin-polarised, light settings) on 32 vCPUs.", "The learned potential PET-OMat, finite-difference Hessian to precondition DFT's relaxation (20 atoms): 11 s on 4 vCPUs (AMD EPYC).", "VASP, vdW-DF3-opt2 relaxation (20 atoms, 18 k-points, 6 steps): 6.9 min on 32 vCPUs (Intel Xeon).", "VASP, vdW-DF3-opt2 single point with band energies (20 atoms, 24 k-points, bands at 81 k-points): 10 min on 32 vCPUs (Intel Xeon).", "Together these used 12 vCPU-hours."]}}